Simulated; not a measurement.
{"formula": "C7H14ClNS2Sn", "space_group": "P-1", "property": "orbital make-up of the electronic states", "method": {"name": "r²SCAN+rVV10, with Löwdin's projections of the states", "program": "our DFT code", "known_error": "In our tests on 61 crystals, our DFT code and VASP agreed within 0.05 eV on a centre and 1 point on a share nine times in ten, but another choice of orbitals often changes a share by 10 to 60% of itself, and typically moves a centre by 0.1 eV, or by 0.3 for an early metal's d and 0.7 for a metal's p."}, "notes": ["Our DFT code projects the states on free atoms' orbitals, made orthogonal by Löwdin's method, and our own script averages over energy, so counts and shares are approximate.", "A shell's centre is the mean energy of the middle 80% of its filled states, over all its element's atoms, and its marks are the means around their 10% and 90% points. Its count includes its share of the bonds, so a formally empty shell has one too.", "Energies are from the valence-band top, and states are counted down to −12 eV, or −17 for Sn 5s. A shell may have gaps between its marks, so its centre is a mean and needn't be a level. Weight in a distant band can pull a mark far out, and the centre too.", "The shares of the highest filled and the lowest empty state are means over any states that are degenerate with them. Those within 0.3 eV can differ, since a flatter band nearby can outweigh that state.", "The rest of the states lies in shells that aren't named, such as most elements' outer s, or in no orbital, as between the atoms.", "These states are calculated without spin–orbit coupling, which would split Sn 5p.", "The remaining notes are on the crystal's structure and ground state.", "In a crystal of molecules, the gap in r²SCAN+rVV10 was typically 35 to 45% narrower than by G₀W₀ in our tests."], "caution": "Some of these results are doubtful; see the notes after them.", "values": {"filled_shells": {"N 2p": {"electrons_per_atom": 3.2, "centre_eV": -5.38, "lower_mark_eV": -10.5, "upper_mark_eV": -0.4}, "H 1s": {"electrons_per_atom": 0.7, "centre_eV": -5.06, "lower_mark_eV": -10.3, "upper_mark_eV": -2.4}, "Sn 5s": {"electrons_per_atom": 1.1, "centre_eV": -6.77, "lower_mark_eV": -13.1, "upper_mark_eV": -5.0}, "Sn 5p": {"electrons_per_atom": 1.5, "centre_eV": -2.79, "lower_mark_eV": -8.4, "upper_mark_eV": -1.4}, "C 2p": {"electrons_per_atom": 3.0, "centre_eV": -4.43, "lower_mark_eV": -7.9, "upper_mark_eV": -2.1}, "S 3p": {"electrons_per_atom": 4.3, "centre_eV": -1.76, "lower_mark_eV": -5.7, "upper_mark_eV": -0.1}, "Cl 3p": {"electrons_per_atom": 5.6, "centre_eV": -1.53, "lower_mark_eV": -3.0, "upper_mark_eV": -0.9}}, "shares_within_0.3_eV_of_the_valence_band_top_percent": {"S 3p": 76, "N 2p": 7, "C 2p": 6, "Cl 3p": 6, "H 1s": 2, "Sn 5p": 1, "the rest": 2}, "shares_within_0.3_eV_of_the_conduction_band_bottom_percent": {"C 2p": 40, "S 3p": 22, "N 2p": 15, "H 1s": 6, "Sn 5s": 3, "Sn 5p": 2, "the rest": 11}, "shares_of_the_highest_filled_state_percent": {"S 3p": 81, "C 2p": 5, "Cl 3p": 5, "N 2p": 4, "H 1s": 2, "Sn 5p": 1, "the rest": 2}, "shares_of_the_lowest_empty_state_percent": {"C 2p": 41, "S 3p": 21, "N 2p": 15, "H 1s": 6, "Sn 5p": 2, "Sn 5s": 2, "Cl 3p": 1, "the rest": 12}}, "structure": {"cell": {"a": 6.241, "b": 9.772, "c": 10.087, "alpha": 83.88, "beta": 72.59, "gamma": 75.22}, "sites": [["N", "2i", 0.2517, 0.144, 0.1234], ["H", "2i", 0.0245, 0.9045, 0.9253], ["H", "2i", 0.1076, 0.0314, 0.6659], ["H", "2i", 0.0369, 0.5303, 0.8589], ["H", "2i", 0.077, 0.1231, 0.4616], ["H", "2i", 0.0873, 0.7466, 0.3138], ["H", "2i", 0.1788, 0.8458, 0.6835], ["H", "2i", 0.1266, 0.6179, 0.4504], ["H", "2i", 0.1845, 0.9458, 0.1099], ["H", "2i", 0.1417, 0.6023, 0.6869], ["H", "2i", 0.1358, 0.5643, 0.2845], ["H", "2i", 0.2305, 0.2774, 0.2791], ["H", "2i", 0.2401, 0.6387, 0.826], ["H", "2i", 0.2603, 0.9698, 0.3753], ["H", "2i", 0.4746, 0.1338, 0.247], ["Sn", "2i", 0.4611, 0.3784, 0.7341], ["C", "2i", 0.0357, 0.9394, 0.7044], ["C", "2i", 0.089, 0.0537, 0.1408], ["C", "2i", 0.1499, 0.0737, 0.3611], ["C", "2i", 0.1838, 0.5611, 0.7828], ["C", "2i", 0.1763, 0.6404, 0.339], ["C", "2i", 0.29, 0.165, 0.2561], ["C", "2i", 0.3393, 0.2099, 0.0064], ["S", "2i", 0.2947, 0.1736, 0.8528], ["S", "2i", 0.4946, 0.332, 0.0018], ["Cl", "2i", 0.4195, 0.3114, 0.5131]], "relaxed_in": "r²SCAN+rVV10", "starting_structure": "a measured one from the Crystallography Open Database"}, "ground_state": {"method": "r²SCAN+rVV10", "program": "our DFT code", "energy_above_hull_meV_per_atom": 161, "magnetic_order": "none"}, "notes_on_the_results": {"notes": ["What a shell has below the lowest energy that is counted, as in the 2s bands of N, O and F, is left out, so its count can be short. That limit may run through a band here, so the marks and centres of N 2p and H 1s may depend on it.", "The remaining notes are on the crystal's structure and ground state.", "Its volume ends 8% smaller than in the measured structure from which it began. The calculation leaves out thermal and zero-point expansion."]}, "run_times": {"this_property": ["Our DFT code, r²SCAN+rVV10 single point with density of states (52 atoms, 45 k-points, 360-point k-mesh for the density of states): 86 s on 16 vCPUs (AMD EPYC)."]}}